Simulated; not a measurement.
{"series": "Knocking Si, kicked without its ligands, off Si₀.₅Ge₀.₅(100)-(2×1), with one H on each dimer atom, along the normal, after a modification (H replaced by F)", "what_changes": "the coverage, and with it the site", "about": "These values are gathered from the members' own records, and the series may have further members that aren't given here. A pair of members is compared in the methods that have both. The methods disagree on it if two put it in opposite orders, each by more than any stated margin, and it's otherwise too close to tell if one is within that margin. Signs are counted likewise. A percentage is null where the mean size is within the margin. Agreement between methods doesn't show that they're right.", "quantities": [{"quantity": "the frozen removal energy, in eV", "methods_and_checks": ["In VASP, on few k-points. The energy to take the kicked atoms far away with every atom frozen, theirs and the slab's, as single points on the r²SCAN structure. The slab and the free atoms are each neutral, and each the lowest that a few starting spins led to. The other methods start from r²SCAN's electronic states, and only rVV10 has long-range dispersion. Nothing relaxes, so it's more than a desorption energy. It can't be measured."], "members": [{"member": "6 in the cell, or 4.9 per nm²: Si from atom 70, with 4 bonds to F and Ge", "note": "Its own record lists doubts.", "r²SCAN": 17.71, "r²SCAN+rVV10": 17.84, "PBEsol": 17.64, "RPBE": 15.92, "HSE06": 17.84}, {"member": "8 in the cell, or 6.5 per nm²: Si from atom 75, with 4 bonds to F and Ge", "note": "Its own record lists doubts.", "r²SCAN": 18.04, "r²SCAN+rVV10": 18.17, "PBEsol": 17.96, "RPBE": 16.21, "HSE06": 18.15}], "agreement": {"margin": 0.1, "all methods": {"on_each_member's_sign": {"agree": 2, "disagree": 0}, "on_each_pair's_order": {"agree": 1, "disagree": 0}}, "r²SCAN+rVV10 against r²SCAN": {"on_each_member's_sign": {"agree": 2, "disagree": 0}, "on_each_pair's_order": {"agree": 1, "disagree": 0}, "mean_difference": 0.13, "mean_absolute_difference_as_percent_of_the_mean_size": 0.7, "mean_absolute_difference_in_changes_between_members_as_percent_of_their_mean_size": 0.0}, "PBEsol against r²SCAN": {"on_each_member's_sign": {"agree": 2, "disagree": 0}, "on_each_pair's_order": {"agree": 1, "disagree": 0}, "mean_difference": -0.075, "mean_absolute_difference_as_percent_of_the_mean_size": 0.4, "mean_absolute_difference_in_changes_between_members_as_percent_of_their_mean_size": 3.0}, "RPBE against r²SCAN": {"on_each_member's_sign": {"agree": 2, "disagree": 0}, "on_each_pair's_order": {"agree": 1, "disagree": 0}, "mean_difference": -1.81, "mean_absolute_difference_as_percent_of_the_mean_size": 10.1, "mean_absolute_difference_in_changes_between_members_as_percent_of_their_mean_size": 12.1}, "HSE06 against r²SCAN": {"on_each_member's_sign": {"agree": 2, "disagree": 0}, "on_each_pair's_order": {"agree": 1, "disagree": 0}, "mean_difference": 0.12, "mean_absolute_difference_as_percent_of_the_mean_size": 0.7, "mean_absolute_difference_in_changes_between_members_as_percent_of_their_mean_size": 6.1}}}]}